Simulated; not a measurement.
{"step": "Ru(Me-amd)2(CO)2* + O* → Ru(CH3NC(CH2)NCH3)(Me-amd)(CO)2* + OH*", "abbreviations": {"Me-amd": "N,N'-dimethylacetamidinate, C4H9N2"}, "face": "Ru(10-11)", "about": "Part of a network of reactions for the thermal atomic layer deposition of Ru on itself. The slab was cut from the crystal at rev-vdW-DF2's lattice (a = 2.711, c = 4.276 Å), and is 6.5 Å thick, with its lowest 50% of atoms held. In rev-vdW-DF2 its surface energy is 10% above that of the lowest face that was tried, (0001). In rev-vdW-DF2's tests of this slab with Cl, CO and an adatom, a finer k-mesh than the energies' moved an energy of adsorption by up to 0.02 eV (1.0%), a wider cell (where the site was the same) by 0.008 eV (0.4%), and more held layers by 0.09 eV (4.8%), where the percentages are of those energies' mean size.", "method": "Plane-wave PAW DFT in our DFT code. rev-vdW-DF2 made the structures and vibrations, from starts that learned potentials proposed, and r²SCAN+rVV10, optB88-vdW and RPBE are single points on those structures. optB88-vdW is close kin to rev-vdW-DF2, so their agreement shows little, and RPBE has no dispersion, so it binds large fragments too weakly. A star marks what is adsorbed. Each fragment is alone in its cell on a clean face, where a film that grows is crowded and rough. Energies are electronic, with no zero-point energy unless they say so. The slab is Ru96, with its lowest 48 atoms held, in a cell of 1.59 nm² by 25 Å, with a dipole correction. Its k-mesh is 2×2 shifted for structures and 2×2 shifted for energies, which are extrapolated from a Gaussian smearing of 0.2 eV. Each energy had a search for lower electronic states. rev-vdW-DF2's also tested for a magnet, and the other methods have spin only where it found one. Wavenumbers are with the slab held still, so by the reduced mass the stretch of a bond to one of its atoms is too low, by up to about half where that atom is much the lighter. Reactants and products are each at their lowest found, and apart, from runs that aren't among those timed here. For a metal complex that any cycle doses, a whole silane, H2, O2, O3 and N2O, that is only among the forms in which it lands from the gas. Atoms count as bonded within 1.22 times the sum of their covalent radii plus 0.1 Å, and hollows of different stacking aren't told apart.", "search": "The learned potential PET-MAD began 18 scans and 40 guesses with the bonds half made, and refined the lowest, which it also tried at 24 other places. Another learned potential climbed from 32 copies of the lowest tops. DFT tried 4 of the lowest paths, and a lower one may exist. Moves between sites and conformers are taken to be faster than the step. One calculator jumped between all these structures, which is the likely cause of any warning on its trajectory's energy.", "known_errors": ["Against 15 barriers of small molecules on Ru, Rh, Ir and NiAl, derived from measurements (three are those of functionals that match molecular beams, one of them RPBE), the mean absolute error was 0.41 eV (46% of the mean size) in rev-vdW-DF2, 0.50 (55%) in r²SCAN+rVV10, 0.35 (39%) in optB88-vdW and 0.16 (18%) in RPBE. On average rev-vdW-DF2 put the 7 from the gas 0.56 eV (77%) too low, the 5 splittings on the surface 0.29 eV (31%) too low and the 3 recombinations 0.28 eV (22%) too high. In rev-vdW-DF2, 29 differences between them of over 0.2 eV (0.87 on average) were 58% off, and 86% had the right sign. So rev-vdW-DF2 missed our pass mark (0.2 eV and 25%, with differences under 50% off and 85% right in sign). RPBE met it. Trends between faces are barely tested. No measured case had a halogen, a precursor or a large ligand, or was on Mo or a silicide.", "In all 26 whole reactions that were checked against tabulated enthalpies (of metal halides, carbonyls and RuO₄), all four methods put the way from the gaseous precursor to the film too far uphill, by a mean 1.6 to 1.9 eV a molecule (47% to 57% of the mean size). Their spread doesn't show this error, and how it's shared among the steps is unknown.", "A random 162 steps were searched again on PET-MAD alone, about three times as hard and from another seed. In rev-vdW-DF2 its top was over 0.1 eV lower (about 14% of a typical barrier) in 24, and that much higher in 11. Only 10 of the lower ones were converged saddles that lead to the products, and those were at most 0.5 eV lower.", "As a test of the program alone, VASP made r²SCAN+rVV10 single points on the same structures for 1099 steps of smaller fragments without spin. Its barriers differed from our DFT code's by a mean 0.004 eV (0.6% of their mean size), and by at most 0.03."], "outcome": "The top is a saddle that was converged on DFT's forces, with a negative curvature along its mode. DFT relaxations from its two sides gave the structures before and after it. Those could stop at 0.05 eV/Å, so either may be a shelf and no true minimum.", "top_above_the_reactants_eV": {"rev-vdW-DF2": 1.2, "r²SCAN+rVV10": 1.18, "optB88-vdW": 1.11, "RPBE": 1.04, "range": "0.16 eV, 14% of their mean size (0.09 eV without RPBE)"}, "reaction_energy_eV": {"rev-vdW-DF2": 0.06, "r²SCAN+rVV10": -0.12, "optB88-vdW": 0.23, "RPBE": 0.5, "range": "0.62 eV, 273% of their mean size (0.35 eV without RPBE)", "signs": "differ"}, "rates": {"about": "By transition-state theory, at kT/h over the highest in free energy of the top and the two sides, with no tunnelling, diffusion or count of equivalent paths. Where two fragments meet, a constant is per site, and is to be multiplied by both coverages. The adsorbate's atoms vibrate harmonically on a rigid slab, with imaginary modes and those under 50 cm⁻¹ raised to that, which understates the entropy of what is loosely bound.", "°C": [200, 300, 400], "forward": {"rev-vdW-DF2_zero_point_change_to_the_top_eV": -0.09, "rev-vdW-DF2_prefactor_over_the_top_at_300_°C_per_s": "4.2e+12", "log10_rate_constant_per_s": {"rev-vdW-DF2": [0.8, 2.9, 4.4], "r²SCAN+rVV10": [1.0, 3.0, 4.5], "optB88-vdW": [1.8, 3.7, 5.1], "RPBE": [2.5, 4.3, 5.5], "range": [1.7, 1.4, 1.1], "range_without_RPBE": [1.0, 0.8, 0.7]}}, "backward": {"rev-vdW-DF2_zero_point_change_to_the_top_eV": -0.08, "rev-vdW-DF2_prefactor_over_the_top_at_300_°C_per_s": "1.9e+13", "log10_rate_constant_per_s": {"rev-vdW-DF2": [2.0, 4.0, 5.4], "r²SCAN+rVV10": [0.2, 2.5, 4.1], "optB88-vdW": [4.8, 6.3, 7.4], "RPBE": [8.3, 9.2, 9.8], "range": [8.1, 6.7, 5.7], "range_without_RPBE": [4.6, 3.8, 3.3]}}}, "in_rev-vdW-DF2": {"apart": {"Ru(Me-amd)2(CO)2*": "Ru to 4 Ru; N to 1 Ru (×3); C to 1 Ru (×2); N to 2 Ru", "O*": "O to 3 Ru", "Ru(CH3NC(CH2)NCH3)(Me-amd)(CO)2*": "Ru to 4 Ru; C to 1 Ru (×3); N to 2 Ru (×2); N to 1 Ru (×2); C to 2 Ru", "OH*": "O to 3 Ru"}, "along_the_path": {"before": {"eV_against_the_top_on_the_structures_mesh": -0.69, "parting_C23–H26_Å": 1.1, "forming_H26–O36_Å": 2.45, "bonded": "Ru to 2 Ru; N to 1 Ru (×4); C to 2 Ru; O to 1 Ru; O to 3 Ru"}, "top": {"eV_against_the_top_on_the_structures_mesh": 0.0, "parting_C23–H26_Å": 1.5, "forming_H26–O36_Å": 1.16, "bonded": "Ru to 2 Ru; N to 1 Ru (×4); C to 2 Ru; O to 1 Ru; O to 3 Ru"}, "after": {"eV_against_the_top_on_the_structures_mesh": -0.06, "parting_C23–H26_Å": 1.9, "forming_H26–O36_Å": 1.01, "bonded": "Ru to 2 Ru; N to 1 Ru (×4); C to 2 Ru; O to 1 Ru; O to 3 Ru"}}, "at_the_top": {"bonds_to_the_slab_Å": {"Ru1–Ru(s)": [2.7, 2.72], "N6–Ru(s)": [2.18], "N12–Ru(s)": [2.09], "N21–Ru(s)": [2.17], "N27–Ru(s)": [2.15], "C34–Ru(s)": [2.09, 2.48], "O35–Ru(s)": [2.21], "O36–Ru(s)": [2.07, 2.11, 2.17]}, "own_bonds_Å": {"Ru1–N6": 2.23, "C2–N6": 1.48, "N6–C7": 1.41, "C7–C8": 1.51, "C7–N12": 1.31, "N12–C13": 1.47, "Ru1–N21": 2.25, "C17–N21": 1.46, "N21–C22": 1.39, "C22–C23": 1.4, "Ru1–N27": 2.16, "C22–N27": 1.4, "N27–C28": 1.47, "Ru1–C32": 1.88, "C32–O33": 1.17, "Ru1–C34": 1.94, "C34–O35": 1.24, "H26–O36": 1.16}, "bader_charge_e": -1.6, "bader_charges_e": {"Ru1": 0.84, "C2": 0.28, "N6": -1.0, "C7": 0.95, "C8": 0.02, "N12": -1.11, "C13": 0.29, "C17": 0.31, "N21": -1.05, "C22": 0.73, "C23": -0.16, "N27": -1.02, "C28": 0.31, "C32": 0.84, "O33": -1.13, "C34": 0.53, "O35": -1.11, "O36": -1.0}, "work_function_eV": {"clean": 5.2, "with_it": 4.2}, "d_band_centre_of_the_bonded_atoms_when_clean_eV": -1.37, "largest_move_of_a_slab_atom_Å": 0.2, "wavenumbers_cm-1": "988i 50 58 67 82 90 97 111 130 134 141 152 175 186 196 206 218 227 236 250 253 270 271 280 288 306 315 336 338 386 390 394 400 405 415 437 465 476 489 511 522 534 556 557 563 567 605 620 647 785 830 905 906 940 987 999 1019 1043 1064 1076 1079 1091 1091 1114 1115 1126 1136 1167 1204 1254 1276 1340 1351 1360 1373 1381 1384 1390 1411 1417 1418 1424 1431 1435 1439 1450 1464 1492 1516 1522 1913 2681 2872 2891 2915 2921 2931 2942 2957 2975 2982 3009 3015 3016 3055 3093 3101 3133", "structure_Å": "Ru1 0.00 0.00 2.27; C2 -3.10 -0.13 2.49; H3 -3.16 0.80 1.86; H4 -4.05 -0.68 2.47; H5 -2.92 0.28 3.49; N6 -1.99 -0.97 2.00; C7 -1.89 -2.18 2.72; C8 -2.30 -2.21 4.17; H9 -1.59 -2.79 4.76; H10 -3.28 -2.69 4.26; H11 -2.36 -1.21 4.61; N12 -1.51 -3.28 2.12; C13 -1.48 -4.52 2.91; H14 -1.06 -5.32 2.29; H15 -0.86 -4.42 3.82; H16 -2.50 -4.81 3.21; C17 1.61 -3.00 2.77; H18 1.54 -2.92 3.87; H19 2.57 -3.48 2.50; H20 0.82 -3.64 2.39; N21 1.49 -1.68 2.15; C22 2.47 -0.77 2.54; C23 3.63 -1.09 3.28; H24 4.16 -0.26 3.74; H25 3.63 -2.01 3.86; H26 4.62 -1.52 2.24; N27 2.09 0.52 2.16; C28 2.63 1.63 2.96; H29 2.10 2.54 2.68; H30 2.47 1.43 4.04; H31 3.71 1.77 2.77; C32 -0.19 0.36 4.10; O33 -0.34 0.65 5.22; C34 -0.80 1.68 1.70; O35 -1.45 2.64 2.09; O36 5.31 -1.84 1.37; Ru(s) -0.22 1.08 -0.22; Ru(s) 0.75 -1.46 0.12; Ru(s) -1.96 -1.04 -0.18; Ru(s) -1.13 -3.54 0.07; Ru(s) 2.40 0.70 0.05; Ru(s) -2.26 2.80 0.04; Ru(s) 4.40 -1.02 -0.31; Ru(s) 6.95 -1.39 0.03; Ru(s) 5.24 -3.48 0.04"}}, "notes": ["Whatever has over nine atoms other than H is in a wider cell than the rest. Each energy is taken against its own cell's clean slab."], "run_times": ["a search for a fragment's poses with the learned potential PET-MAD (131 atoms): 1,609 s on 16 vCPUs (AMD EPYC).", "a search for a step's saddles with the learned potential PET-MAD (132 atoms): 1,020 s on 16 vCPUs (AMD EPYC).", "rev-vdW-DF2 search for a saddle and its ends in our DFT code, with the learned potential PET-MAD choosing the steps, 2 runs (132 atoms): 923 to 3,256 s each on 16 vCPUs (AMD EPYC).", "rev-vdW-DF2 relaxation of a slab in our DFT code (96 atoms): 107 s on 16 vCPUs (Intel Xeon).", "rev-vdW-DF2 single point on a slab in our DFT code, with a search for lower electronic states, 3 runs (96 to 132 atoms): 45 to 2,914 s each on 16 vCPUs (AMD EPYC, Intel Xeon).", "r²SCAN+rVV10 single point on a slab in our DFT code, with a search for lower electronic states, 2 runs (96 to 132 atoms): 368 to 422 s each on 16 vCPUs (Intel Xeon).", "optB88-vdW single point on a slab in our DFT code, with a search for lower electronic states, 2 runs (96 to 132 atoms): 58 to 120 s each on 16 vCPUs (AMD EPYC).", "RPBE single point on a slab in our DFT code, with a search for lower electronic states, 2 runs (96 to 132 atoms): 39 to 50 s each on 16 vCPUs (AMD EPYC, Intel Xeon).", "searches for saddles and their ends with a learned potential, and not DFT (132 atoms): 25 s on one shared H100.", "rev-vdW-DF2 force constants of an adsorbate by finite differences in our DFT code, 6 runs (132 atoms): 1,285 to 4,132 s each on 16 vCPUs (AMD EPYC, Intel Xeon)."]}